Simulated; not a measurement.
{"formula": "Ti12AgIn3", "space_group": "P4/mmm", "property": "magnetic ground state among collinear orders", "method": {"name": "r²SCAN", "program": "dft", "known_error": "On metals with no moment on V to Ni or in an f shell in our tests, it told rightly whether a magnet has a net moment or is an antiferromagnet in 4 of 7, gave moments to 7 of 18 that have no magnetic order, and made weak magnets' moments several times too large. Its competing phases and elements may have used any of our builds. Put on one zero, their energies agreed within 0.13 meV per atom in nine of ten, but about one magnetic run in fifty ended in another state."}, "notes": ["The moments are spins alone, and a site's is that within a sphere whose radius is about 0.4 of its atom's shortest bond.", "A label such as Ti1 counts that element's sites, in the structure's order.", "The polarisation is averaged over about 0.1 eV.", "r²SCAN can give a metal moments that are too large, or that the real one lacks, and can choose the wrong order."], "caution": "Some of these results are doubtful; see the notes after them.", "structure": {"cell": {"a": 4.217, "c": 16.512}, "sites": [["Ti", "1a", 0, 0, 0], ["Ti", "1b", 0, 0, 0.5], ["Ti", "2g", 0, 0, 0.245], ["Ti", "4i", 0, 0.5, 0.119], ["Ti", "4i", 0, 0.5, 0.3724], ["Ag", "1c", 0.5, 0.5, 0], ["In", "1d", 0.5, 0.5, 0.5], ["In", "2h", 0.5, 0.5, 0.246]], "relaxed_in": "r²SCAN", "starting_structure": "a calculated one from the Alexandria database"}, "values": {"magnetic_order": "ferromagnetic", "kind_of_order_is_decided_in_this_method": true, "net_moment_μB_per_formula_unit": 17.32, "magnetisation_T": 0.69, "site_moments_μB": {"Ti1": 1.11, "Ti2": 1.25, "Ti3": 1.23, "Ti4": 1.05, "Ti5": 1.22, "Ag": 0.06, "In1": -0.07, "In2": -0.07}, "spin_polarisation_at_fermi_level_percent": 44, "list_of_orders": [{"order": "parallel spins", "energy_meV_per_magnetic_atom": 0}, {"order": "spins opposed in none of the Ti1–Ti4 pairs at 2.88 Å, all of the Ti3–Ti4 pairs at 2.96 Å and none of the Ti4–Ti4 pairs at 2.98 Å", "energy_meV_per_magnetic_atom": 16.8}, {"order": "spins opposed in half of the Ti3–Ti4 pairs at 2.96 Å and all of the Ti4–Ti4 pairs at 2.98 Å (0.6 to 1.3 μB on only 11/12 of the Ti)", "energy_meV_per_magnetic_atom": 23}]}, "ground_state": {"method": "r²SCAN", "program": "dft", "energy_above_hull_meV_per_atom": 32}, "notes_on_the_results": {"notes": ["By their coarse meshes of k-points, the list's energies can be several meV off.", "This is the lowest state found from 35 collinear starts. The list's distances and energies, per Ti, are from rougher runs with fewer k-points, on the structure relaxed from parallel spins. With the two compared states relaxed and with the full k-points, the best other state lies 15.4 meV per Ti higher. The list leaves out further states, from +26 up."]}}